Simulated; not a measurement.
{"series": "A molecule parts over two of the surface's atoms (the etchant: HF; the surface: fluorinated bixbyite In₂O₃(111), with 3.4 bridging F per nm²; the site: 1; the cation's halogens: F₂; the atoms to which its halves are drawn: In and O)", "what_changes": "the proton's relay", "about": "These values are gathered from the members' own records, and the series may have further members that aren't given here. A pair of members is compared in the methods that have both. The methods disagree on it if two put it in opposite orders, each by more than any stated margin, and it's otherwise too close to tell if one is within that margin. Signs are counted likewise. A percentage is null where the mean size is within the margin. Agreement between methods doesn't show that they're right.", "quantities": [{"quantity": "the adsorption energy, in eV", "methods_and_checks": ["Plane-wave PAW DFT on slabs in VASP 6.6.1, with no zero-point terms. A learned potential proposed the structures, r²SCAN+rVV10 converged them, and any other method is a single point on those. This sort of step hasn't been checked against measurements. Where 17 saddles from the same search were set against experiments, mostly for small molecules on silicon and metals, r²SCAN+rVV10's energy from the gas was off by 0.38 eV on average (70% of their mean size), and too low in 16. These checks, and any counts of repeated searches, are from calculations in our DFT code, another code. The quickest 26 of 28 steps that were searched afresh in both codes had the same sort of outcome, though in one a search found only a part of the path. Their r²SCAN+rVV10 barriers and other energies differed by a mean 0.018 eV (under 2%), and by at most 0.05 eV but for two reaction energies (0.13 and 0.28 eV), whose searches probably found different products. The other 2 weren't compared. RPBE has no dispersion term, so can put a state that dispersion binds, as it does a large adsorbed molecule, far too high. The methods' agreement is therefore also counted without it."], "members": [{"member": "HF", "r²SCAN+rVV10": -1.8, "HSE06-D3(BJ)": -1.61, "rev-vdW-DF2": -1.46, "RPBE": -0.69}, {"member": "H₂O", "r²SCAN+rVV10": -1.76, "HSE06-D3(BJ)": -1.59, "rev-vdW-DF2": -1.45, "RPBE": -0.61}, {"member": "none", "r²SCAN+rVV10": -1.12, "HSE06-D3(BJ)": -1.07, "rev-vdW-DF2": -0.94, "RPBE": -0.55}], "agreement": {"margin": 0.03, "all methods but RPBE": {"on_each_member's_sign": {"agree": 3, "disagree": 0}, "on_each_pair's_order": {"agree": 2, "disagree": 0, "too_close_to_tell": 1}}, "all methods": {"on_each_member's_sign": {"agree": 3, "disagree": 0}, "on_each_pair's_order": {"agree": 2, "disagree": 0, "too_close_to_tell": 1}}, "HSE06-D3(BJ) against r²SCAN+rVV10": {"on_each_member's_sign": {"agree": 3, "disagree": 0}, "on_each_pair's_order": {"agree": 2, "disagree": 0, "too_close_to_tell": 1}, "mean_difference": 0.137, "mean_absolute_difference_as_percent_of_the_mean_size": 8.8, "mean_absolute_difference_in_changes_between_members_as_percent_of_their_mean_size": 20.6}, "rev-vdW-DF2 against r²SCAN+rVV10": {"on_each_member's_sign": {"agree": 3, "disagree": 0}, "on_each_pair's_order": {"agree": 2, "disagree": 0, "too_close_to_tell": 1}, "mean_difference": 0.277, "mean_absolute_difference_as_percent_of_the_mean_size": 17.7, "mean_absolute_difference_in_changes_between_members_as_percent_of_their_mean_size": 23.5}, "RPBE against r²SCAN+rVV10": {"on_each_member's_sign": {"agree": 3, "disagree": 0}, "on_each_pair's_order": {"agree": 3, "disagree": 0}, "mean_difference": 0.943, "mean_absolute_difference_as_percent_of_the_mean_size": 60.5, "mean_absolute_difference_in_changes_between_members_as_percent_of_their_mean_size": 85.3}}}, {"quantity": "the reaction energy, in eV", "methods_and_checks": ["Plane-wave PAW DFT on slabs in VASP 6.6.1, with no zero-point terms. A learned potential proposed the structures, r²SCAN+rVV10 converged them, and any other method is a single point on those. This sort of step hasn't been checked against measurements. Where 17 saddles from the same search were set against experiments, mostly for small molecules on silicon and metals, r²SCAN+rVV10's energy from the gas was off by 0.38 eV on average (70% of their mean size), and too low in 16. These checks, and any counts of repeated searches, are from calculations in our DFT code, another code. The quickest 26 of 28 steps that were searched afresh in both codes had the same sort of outcome, though in one a search found only a part of the path. Their r²SCAN+rVV10 barriers and other energies differed by a mean 0.018 eV (under 2%), and by at most 0.05 eV but for two reaction energies (0.13 and 0.28 eV), whose searches probably found different products. The other 2 weren't compared. RPBE has no dispersion term, so can put a state that dispersion binds, as it does a large adsorbed molecule, far too high. The methods' agreement is therefore also counted without it. A relay comes back unchanged, so it can't change this energy. Any differences here only show which forms of the surface and the product each case's search found."], "members": [{"member": "HF", "r²SCAN+rVV10": -1.12, "HSE06-D3(BJ)": -1.02, "rev-vdW-DF2": -0.85, "RPBE": -0.43}, {"member": "H₂O", "r²SCAN+rVV10": -1.12, "HSE06-D3(BJ)": -1.02, "rev-vdW-DF2": -0.85, "RPBE": -0.43}, {"member": "none", "note": "Its path ends as *InF₂–F + H (on 1 O).", "r²SCAN+rVV10": -1.12, "HSE06-D3(BJ)": -1.02, "rev-vdW-DF2": -0.86, "RPBE": -0.44}], "agreement": {"margin": 0.03, "all methods but RPBE": {"on_each_member's_sign": {"agree": 3, "disagree": 0}, "on_each_pair's_order": {"agree": 0, "disagree": 0, "too_close_to_tell": 3}}, "all methods": {"on_each_member's_sign": {"agree": 3, "disagree": 0}, "on_each_pair's_order": {"agree": 0, "disagree": 0, "too_close_to_tell": 3}}, "HSE06-D3(BJ) against r²SCAN+rVV10": {"on_each_member's_sign": {"agree": 3, "disagree": 0}, "on_each_pair's_order": {"agree": 0, "disagree": 0, "too_close_to_tell": 3}, "mean_difference": 0.1, "mean_absolute_difference_as_percent_of_the_mean_size": 8.9, "mean_absolute_difference_in_changes_between_members_as_percent_of_their_mean_size": null}, "rev-vdW-DF2 against r²SCAN+rVV10": {"on_each_member's_sign": {"agree": 3, "disagree": 0}, "on_each_pair's_order": {"agree": 0, "disagree": 0, "too_close_to_tell": 3}, "mean_difference": 0.267, "mean_absolute_difference_as_percent_of_the_mean_size": 23.8, "mean_absolute_difference_in_changes_between_members_as_percent_of_their_mean_size": null}, "RPBE against r²SCAN+rVV10": {"on_each_member's_sign": {"agree": 3, "disagree": 0}, "on_each_pair's_order": {"agree": 0, "disagree": 0, "too_close_to_tell": 3}, "mean_difference": 0.687, "mean_absolute_difference_as_percent_of_the_mean_size": 61.3, "mean_absolute_difference_in_changes_between_members_as_percent_of_their_mean_size": null}}}]}